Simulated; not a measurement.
{"formula": "LiInPaCl6", "space_group": "P-31c", "property": "effective masses", "method": {"name": "r²SCAN+rVV10 without spin–orbit coupling or phonons, as the bare bands' conductivity masses, averaged over each edge's carriers at 300 K", "program": "The DFT code and BoltzTraP2 26.3.1"}, "notes": ["A carrier's mass is the harmonic mean over directions.", "The distance to the next band is the least at one k-point, among the states within 0.1 eV of the edge.", "A density-of-states mass is that of one band with both spins which would hold as many carriers.", "The moments are held in their order, which a real crystal may have lost at 300 K. Another order, even of nearly the same energy, can halve or double a heavy mass.", "Values are capped at 50 mₑ. A heavier mass is only rough, and the interpolation's noise can make it far too light.", "In reality an actinide's 5f bands are much changed by spin–orbit coupling and by correlation, which are left out, so the figures for any edge that is made of them are only a rough guide.", "Coordinates of k are in the reciprocal axes of the conventional cell.", "The remaining notes are on the crystal's structure and ground state.", "Few compounds of Pa have been made, so a missing competing phase is likelier than usual.", "A partly filled 5f shell has several states in r²SCAN, and a calculation can end in one that is up to 0.1 eV per atom above the lowest, with another gap and another ranking of the magnetic orders.", "r²SCAN puts the filled 5f levels of protactinium too high and the empty ones too low, so the real gap may be much wider than r²SCAN's, as it was by 1.5 to 2 eV in our tests of three dioxides.", "With spin–orbit coupling a gap in r²SCAN+rVV10 is usually too narrow, so it needn't be nearer the real one than the gap without.", "r²SCAN+rVV10 can choose the wrong magnetic order, or give one to a crystal that really has none."], "caution": "Some of these results are doubtful; see the notes after them.", "values": {"electron_mass_mₑ": 35, "electron_masses_by_direction_mₑ": {"in the ab plane": 29, "along c": "over 50"}, "electron_density_of_states_mass_mₑ": 19, "effective_density_of_conduction_states_at_300_K_per_cm3": 2.1e+21, "conduction_bottom_at": "near k = (0.33, 0.33, 0.33)", "distance_to_the_next_conduction_band_of_its_spin_eV": 0.0, "distance_to_the_conduction_bottom_of_the_other_spin_eV": 0.34, "hole_mass_mₑ": "over 50", "hole_masses_by_direction_mₑ": {"in the ab plane": "over 50", "along c": "over 50"}, "hole_density_of_states_mass_mₑ": 21, "effective_density_of_valence_states_at_300_K_per_cm3": 2.4e+21, "valence_top_at": "Γ", "distance_to_the_next_valence_band_of_its_spin_eV": 0.0, "distance_to_the_valence_top_of_the_other_spin_eV": 1.31}, "structure": {"cell": {"a": 6.752, "c": 13.514}, "sites": [["Li", "2c", "1/3", "2/3", 0.25], ["In", "2b", 0, 0, 0], ["Pa", "2d", "2/3", "1/3", 0.25], ["Cl", "12i", 0.0085, 0.3727, 0.1389]], "relaxed_in": "r²SCAN+rVV10", "starting_structure": "a calculated one from the Alexandria database"}, "ground_state": {"method": "r²SCAN+rVV10", "program": "dft", "energy_above_hull_meV_per_atom": 22, "magnetic_order": "ferromagnetic", "kind_of_order_is_decided_in_this_method": false}, "notes_on_the_results": {"notes": ["Electrons, whose edge lies at a point near k = (0.33, 0.33, 0.33): 29.3 mₑ in the ab plane and 55 along c, with a harmonic mean of 34.7. Their density-of-states mass, that of one band with both spins which would hold as many carriers as all their valleys do, is 18.8 mₑ. Two bands of one spin meet at the edge, to within 5 meV. The other spin's edge lies about 0.34 eV higher.", "Holes, whose edge lies at Γ: 2100 mₑ in the ab plane and 510 along c, with a harmonic mean of 1000. Their density-of-states mass, that of one band with both spins which would hold as many carriers as all their valleys do, is 20.9 mₑ. At the edge's own wavevector, the next band of its spin lies 0.02 eV lower. Among the states within 0.1 eV of the edge, that vertical distance falls to zero. The other spin's edge lies about 1.31 eV lower.", "The gap of these bands, 1.30 eV, is well under HSE06's, 3.35, so their edges may be other states than the real ones, or have other shapes.", "The interpolation failed our checks on a uniform k-mesh of 108 points, so these masses are from one of 864, with any finer points near the band edges.", "The remaining notes are on the crystal's structure and ground state.", "The ground state's moments on protactinium are the spins alone, without the orbital moments that spin–orbit coupling brings. The real moments on protactinium, and their order, may be quite different, or they may vanish.", "The magnetic order is undecided, since the lowest states are too close to rank with confidence."], "on_the_method": {"known_error": "We have no test on magnets or on bands as narrow as its electrons' and holes', whose masses depend strongly on the functional, and whose real carriers often hop as small polarons."}}, "run_times": {"this_property": ["r²SCAN+rVV10 single point with band energies, 17 runs (18 atoms, 75 k-points, spin-polarised): from 6 s (bands at 1 k-point) to 90 s (bands at 320 k-points) on 16 vCPUs, summing to 11 min.", "BoltzTraP2, band interpolation and Boltzmann transport, 3 runs (18 atoms, 20 bands): from 6 s (17 irreducible k-points) to 21 s (537 irreducible k-points) on 4 vCPUs (AMD EPYC), summing to 35 s.", "Together these used 3.0 vCPU-hours."]}}